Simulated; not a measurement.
{"material": "amorphous SiO₂/largely crystalline HfO₂ with an oxide layer of 50% Li and 50% Mg", "family": "dipole layers between amorphous silica and largely crystalline hafnia", "design": {"dopant": "Li", "codopant": "Mg", "share": 50}, "added_cations_1e14_per_cm2": {"Li": 3.63, "Mg": 3.63}, "method": "Learned potentials made this structure. NEP89 quenched the two films, and PET-MAD relaxed them, and then, with every mass set to 25 u, melted the middle of the stack at 5000 K, held it at 3200 K for 4.5 ps, cooled it to 1400 K in 9 ps and then to 100 K, and relaxed it. r²SCAN at 500 eV (PAW, Γ point, dipole correction) then relaxed it for up to 12 steps, towards 0.12 eV/Å. Atoms tagged 0 stayed where the potentials put them, and those tagged 2 moved as one body. The undoped stacks' and crystalline oxides' values were calculated beforehand in the DFT code, with the same PAW files. A threshold shift is the vacuum step of a blank, which is the same stack with a layer of HfO₂, less this stack's.", "check_against_measurements": "This method missed its check: for six elements, differences between mean shifts were 0.32 V off, where 0.25 was allowed and predicting no change gives 0.44. That supports a large change's direction, and not its size. The other quantities are unchecked. No measured shift was compared for Li.", "limits": "There is no silicon channel, gate metal or fixed charge, and the layer was put at the interface by hand. The potentials have no explicit long-range electrostatics. PET-MAD's energies favour large dipoles more than r²SCAN's do, so it probably exaggerates differences between layers. The slab's free faces can set its gap. The melt's height is fixed by an assumed volume for each oxide, which the added thickness mostly repeats.", "note": "This is one small glass. Its step scatters from glass to glass by 0.6 to 1.2 V, depending on the layer, so only the mean of many is a prediction. A state's shares are as the DFT code divides it among the atoms, and another division would give other shares.", "zero_of_the_shifts": "The blank only adds HfO₂ to HfO₂, which should shift nothing, yet its vacuum step lies 0.26 ± 0.05 V from that of the stack with no layer, for an unknown cause. So the zero of these shifts is unsure by about that much, and those from the blank were mostly more negative than the measured ones.", "threshold_shift_of_all_cells_V": {"mean": -0.678, "standard_error": 0.085, "cells": 128, "mean_from_the_stack_with_no_layer": -0.414}, "r2SCAN": {"vacuum_step_hafnia_less_silica_eV": -1.967, "slab_gap_eV": 3.586, "highest_filled_state_shares": {"O": 0.95, "Si": 0.04, "Hf": 0.0, "Li": 0.0, "Mg": 0.02}, "lowest_empty_state_shares": {"O": 0.4, "Si": 0.0, "Hf": 0.6, "Li": 0.0, "Mg": 0.0}, "threshold_shift_V": 1.219, "largest_force_left_eV_per_angstrom": 0.107, "dopants": {"Li": {"effective_coordination_number": 2.94, "oxygen_bond_angstrom": 1.921, "share_of_its_oxygens_on_Si": 0.67, "share_of_its_oxygens_on_Hf": 0.58}, "Mg": {"effective_coordination_number": 3.91, "oxygen_bond_angstrom": 1.974, "share_of_its_oxygens_on_Si": 0.38, "share_of_its_oxygens_on_Hf": 0.75}}, "Si_O_Si_bridges": 44, "oxygens_on_one_Si": 8, "O_O_bonds": 0}, "structure_from_the_learned_potentials": {"cell_angstrom": [10.5, 10.5, 28.0], "elements": "O Si Si O Si Si O O O O O O O O Si Si O Si O O Si O Si O O O O O O O O O Si Si Si Si O Si O O O O O O O O O Si Si Si O O Si O Si Si Si O O Si O Si O O O O O O O O Si O O O O Hf O Hf Hf O O Hf O O Hf O O O O O O O O O Hf O O O O Hf Hf O Hf Hf Hf O O Hf O Hf O O Hf Hf Hf O Hf O Hf Hf O Hf O O O O O O O O O O O O Hf O O Hf O O Hf Hf O O Li Mg O O Mg O O Mg O O Li Li Li Mg", "tags": "00111101010010011110101010000111100000111001111110000100010111100000100121211221211121122222111212121221122221222221121211111112212111122221121211111111111111", "positions_angstrom": [[3.792, 8.636, 7.799], [7.759, 6.128, 6.066], [9.019, 1.064, 9.3], [5.163, 9.101, 12.517], [10.303, 8.861, 8.982], [2.442, 1.919, 11.418], [2.529, 9.743, 5.87], [4.362, 5.075, 10.061], [0.84, 8.974, 7.673], [9.58, 7.402, 8.996], [9.82, 1.981, 8.202], [0.315, 0.647, 6.182], [0.623, 9.082, 10.294], [5.934, 2.507, 5.776], [5.158, 8.145, 8.54], [6.138, 10.361, 12.089], [9.055, 3.239, 12.013], [3.118, 1.305, 9.202], [3.45, 2.204, 12.633], [5.305, 6.587, 8.158], [8.764, 9.817, 13.188], [7.894, 6.068, 7.677], [5.382, 5.044, 11.346], [7.062, 10.428, 5.73], [7.625, 1.633, 10.048], [6.581, 5.103, 5.618], [7.075, 1.338, 7.928], [5.059, 8.904, 5.493], [7.426, 7.683, 5.657], [4.984, 8.3, 10.097], [3.073, 7.497, 11.876], [5.676, 0.295, 10.559], [8.356, 4.595, 11.419], [0.003, 4.905, 6.205], [1.467, 10.311, 6.955], [2.9, 5.617, 5.999], [6.392, 8.9, 7.798], [5.436, 4.038, 6.083], [4.918, 4.249, 12.677], [5.568, 6.573, 11.918], [9.997, 1.136, 10.579], [0.161, 3.307, 6.052], [8.515, 2.015, 5.879], [6.791, 4.372, 10.975], [1.038, 2.254, 12.165], [9.551, 3.65, 17.125], [2.713, 2.733, 9.981], [9.974, 1.915, 11.95], [6.17, 1.184, 9.294], [7.073, 1.446, 6.309], [10.377, 5.223, 7.804], [4.625, 1.343, 8.507], [3.629, 8.592, 6.163], [9.021, 5.026, 10.013], [6.535, 8.962, 6.159], [9.963, 1.967, 6.582], [4.356, 5.309, 8.423], [2.586, 4.53, 13.811], [9.2, 5.596, 5.484], [3.766, 3.49, 13.568], [2.831, 0.502, 10.649], [4.581, 7.892, 11.616], [9.106, 10.015, 8.793], [1.372, 5.433, 5.531], [4.016, 4.548, 5.412], [2.956, 5.472, 7.624], [5.168, 4.098, 7.698], [2.117, 0.875, 8.028], [9.93, 8.702, 13.076], [3.246, 7.139, 5.591], [9.157, 5.873, 8.657], [7.668, 9.704, 12.007], [4.288, 7.481, 22.588], [2.281, 3.983, 16.801], [0.79, 10.295, 22.543], [6.253, 10.416, 18.46], [4.33, 9.444, 18.858], [0.79, 3.675, 21.053], [4.29, 8.927, 21.066], [0.743, 1.128, 18.892], [6.042, 5.09, 20.572], [2.528, 5.366, 18.43], [8.06, 6.403, 17.96], [6.055, 9.334, 16.743], [4.289, 3.674, 21.055], [9.505, 0.868, 13.154], [7.995, 1.098, 18.312], [6.042, 10.34, 20.582], [0.789, 5.041, 22.528], [7.787, 10.294, 22.542], [7.792, 5.042, 22.528], [2.54, 5.089, 20.572], [7.713, 4.053, 18.962], [2.54, 9.058, 16.945], [2.383, 10.345, 18.474], [7.787, 2.237, 22.584], [7.97, 7.105, 14.844], [7.787, 7.482, 22.587], [5.62, 1.609, 17.547], [6.039, 6.337, 22.158], [7.706, 7.954, 16.55], [4.288, 2.235, 22.586], [0.79, 8.928, 21.068], [0.845, 2.492, 17.456], [7.566, 2.76, 17.235], [2.54, 2.56, 20.771], [9.54, 7.814, 20.776], [7.789, 8.928, 21.067], [9.538, 10.341, 20.586], [6.104, 5.478, 18.394], [6.039, 7.814, 20.775], [2.539, 10.341, 20.584], [9.539, 6.335, 22.158], [9.538, 1.093, 22.167], [2.539, 6.336, 22.158], [7.789, 9.145, 18.915], [9.584, 5.178, 18.481], [0.789, 2.237, 22.583], [9.634, 10.274, 18.347], [6.039, 1.089, 22.165], [2.773, 1.507, 17.339], [9.779, 6.772, 13.729], [2.943, 6.496, 16.701], [4.185, 3.981, 18.785], [9.53, 8.781, 16.959], [7.613, 2.194, 15.399], [10.229, 1.009, 16.627], [9.538, 2.562, 20.773], [4.293, 10.293, 22.54], [5.882, 6.824, 16.852], [4.29, 5.04, 22.528], [4.276, 6.598, 18.845], [0.709, 6.335, 18.247], [0.864, 3.901, 18.978], [4.254, 7.919, 17.314], [9.54, 5.089, 20.571], [6.038, 2.561, 20.772], [7.788, 3.676, 21.054], [2.54, 7.815, 20.776], [6.024, 4.109, 16.945], [4.223, 2.936, 16.956], [2.539, 1.092, 22.166], [0.608, 6.375, 12.401], [0.789, 7.481, 22.587], [2.286, 5.747, 12.361], [1.962, 5.415, 15.372], [8.141, 9.873, 14.683], [6.088, 0.938, 13.232], [0.841, 7.823, 16.91], [0.405, 6.559, 15.344], [4.445, 2.968, 14.947], [1.196, 8.085, 11.712], [0.8, 9.106, 18.935], [8.368, 5.658, 12.63], [6.331, 2.518, 14.061], [6.405, 0.13, 14.934], [6.863, 6.509, 13.442], [9.087, 1.038, 15.109]]}, "structure_after_r2SCAN": {"cell_angstrom": [10.5, 10.5, 28.0], "elements": "O Si Si O Si Si O O O O O O O O Si Si O Si O O Si O Si O O O O O O O O O Si Si Si Si O Si O O O O O O O O O Si Si Si O O Si O Si Si Si O O Si O Si O O O O O O O O Si O O O O Hf O Hf Hf O O Hf O O Hf O O O O O O O O O Hf O O O O Hf Hf O Hf Hf Hf O O Hf O Hf O O Hf Hf Hf O Hf O Hf Hf O Hf O O O O O O O O O O O O Hf O O Hf O O Hf Hf O O Li Mg O O Mg O O Mg O O Li Li Li Mg", "tags": "00111101010010011110101010000111100000111001111110000100010111100000100121211221211121122222111212121221122221222221121211111112212111122221121211111111111111", "positions_angstrom": [[3.792, 8.636, 7.799], [7.759, 6.128, 6.066], [9.005, 1.07, 9.285], [5.245, 9.172, 12.535], [10.288, 8.87, 8.966], [2.441, 2.058, 11.347], [2.529, 9.743, 5.87], [4.354, 5.113, 10.072], [0.84, 8.974, 7.673], [9.56, 7.416, 8.982], [9.82, 1.981, 8.202], [0.315, 0.647, 6.182], [0.6, 9.134, 10.275], [5.934, 2.507, 5.776], [5.158, 8.145, 8.54], [6.182, 10.45, 12.071], [9.014, 3.298, 11.995], [3.117, 1.335, 9.182], [3.436, 2.391, 12.555], [5.305, 6.587, 8.158], [8.815, 9.964, 13.185], [7.894, 6.068, 7.677], [5.448, 5.13, 11.291], [7.062, 10.428, 5.73], [7.618, 1.654, 10.04], [6.581, 5.103, 5.618], [7.075, 1.338, 7.928], [5.059, 8.904, 5.493], [7.426, 7.683, 5.657], [5.011, 8.331, 10.097], [3.096, 7.666, 11.908], [5.679, 0.309, 10.544], [8.394, 4.683, 11.395], [0.003, 4.905, 6.205], [1.467, 10.311, 6.955], [2.9, 5.617, 5.999], [6.392, 8.9, 7.798], [5.436, 4.038, 6.083], [5.153, 4.222, 12.6], [5.547, 6.636, 11.936], [9.988, 1.166, 10.562], [0.161, 3.307, 6.052], [8.515, 2.015, 5.879], [6.865, 4.552, 10.821], [1.032, 2.42, 12.07], [9.611, 4.132, 16.893], [2.715, 2.803, 9.884], [9.984, 2.015, 11.884], [6.166, 1.197, 9.281], [7.073, 1.446, 6.309], [10.377, 5.223, 7.804], [4.625, 1.343, 8.507], [3.629, 8.592, 6.163], [9.15, 5.052, 10.03], [6.535, 8.962, 6.159], [9.963, 1.967, 6.582], [4.356, 5.309, 8.423], [2.774, 4.834, 13.593], [9.2, 5.596, 5.484], [3.855, 3.672, 13.446], [2.816, 0.598, 10.663], [4.614, 7.991, 11.626], [9.085, 10.023, 8.783], [1.372, 5.433, 5.531], [4.016, 4.548, 5.412], [2.956, 5.472, 7.624], [5.168, 4.098, 7.698], [2.117, 0.875, 8.028], [9.997, 8.871, 13.094], [3.246, 7.139, 5.591], [9.157, 5.873, 8.657], [7.718, 9.805, 12.016], [4.372, 8.026, 22.36], [2.387, 4.469, 16.594], [0.875, 10.841, 22.315], [6.337, 10.925, 18.252], [4.402, 9.955, 18.639], [0.874, 4.221, 20.825], [4.375, 9.472, 20.838], [0.807, 1.638, 18.685], [6.127, 5.636, 20.343], [2.617, 5.888, 18.194], [8.148, 6.906, 17.732], [6.097, 9.868, 16.533], [4.374, 4.22, 20.827], [9.558, 0.992, 13.114], [8.092, 1.586, 18.031], [6.126, 10.886, 20.353], [0.874, 5.586, 22.3], [7.872, 10.84, 22.314], [7.876, 5.587, 22.3], [2.625, 5.634, 20.344], [7.789, 4.564, 18.729], [2.597, 9.542, 16.732], [2.461, 10.837, 18.253], [7.872, 2.782, 22.356], [8.017, 7.429, 14.682], [7.872, 8.027, 22.359], [5.707, 2.157, 17.466], [6.123, 6.882, 21.93], [7.78, 8.482, 16.283], [4.372, 2.78, 22.358], [0.874, 9.474, 20.84], [0.922, 2.978, 17.249], [7.634, 3.266, 16.997], [2.625, 3.106, 20.543], [9.624, 8.36, 20.548], [7.874, 9.473, 20.839], [9.623, 10.886, 20.358], [6.197, 5.995, 18.152], [6.123, 8.359, 20.547], [2.624, 10.887, 20.356], [9.623, 6.881, 21.93], [9.622, 1.639, 21.939], [2.624, 6.882, 21.93], [7.877, 9.663, 18.693], [9.671, 5.691, 18.236], [0.874, 2.782, 22.355], [9.722, 10.76, 18.127], [6.124, 1.635, 21.937], [2.851, 2.004, 17.177], [9.802, 6.916, 13.666], [3.05, 6.978, 16.437], [4.282, 4.521, 18.588], [9.631, 9.237, 16.76], [7.631, 2.558, 15.201], [10.344, 1.462, 16.41], [9.623, 3.107, 20.544], [4.378, 10.838, 22.312], [5.975, 7.355, 16.63], [4.375, 5.586, 22.3], [4.347, 7.133, 18.61], [0.81, 6.853, 18.085], [0.939, 4.408, 18.745], [4.334, 8.435, 17.079], [9.625, 5.634, 20.343], [6.122, 3.107, 20.544], [7.873, 4.222, 20.826], [2.625, 8.36, 20.548], [6.091, 4.627, 16.694], [4.3, 3.411, 16.807], [2.624, 1.637, 21.938], [0.643, 6.525, 12.36], [0.874, 8.027, 22.359], [2.293, 5.876, 12.082], [2.129, 5.843, 15.104], [8.155, 10.12, 14.676], [6.12, 1.101, 13.137], [0.916, 8.276, 16.69], [0.444, 6.815, 15.265], [4.494, 3.171, 14.837], [1.238, 8.268, 11.738], [0.881, 9.621, 18.728], [8.389, 5.726, 12.622], [6.415, 2.802, 13.735], [6.403, 0.546, 14.887], [6.895, 6.651, 13.4], [9.093, 1.365, 14.996]]}, "run_times": ["melt and quench of 2 cells with the learned potential PET-MAD, 64 runs (158 atoms): 2,810 to 4,881 s each on 4 vCPUs (AMD EPYC, Intel Xeon).", "r²SCAN relaxation, 128 runs (158 atoms): 86 to 916 s each on 16 vCPUs (AMD EPYC, Intel Xeon).", "HSE06 single point, 4 runs (158 atoms): 367 to 1,049 s each on 16 vCPUs (AMD EPYC, Intel Xeon)."]}